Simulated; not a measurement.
{"formula": "Ge4Se3S", "space_group": "Pmn2_1", "property": "point defect", "of": {"defect": "S vacancy"}, "method": {"name": "r²SCAN supercell at one k-point, searched from several starting structures in PBEsol, corrected for its size, and set against HSE06's band edges", "program": "VASP 6.6.1, with our DFT code for the band edges and the permittivity, and pydefect 0.10.1 for the correction", "known_error": "Seven anion vacancies' levels were 0.6 eV from measured ones on average; formation energies were 0.5 eV off for Schottky and Frenkel pairs, nearly all in halides, and a like calculation of neutral oxygen vacancies was 0.8 eV off."}, "caution": "Some of these results are doubtful; see the notes after them.", "values": {"host_band_gap_eV": 1.17, "stable_charges": [0], "further_charges_may_be_stable": true, "transition_levels": [], "formation_energy_with_fermi_level_at_valence_band_top_eV": {"+2": 0.92, "+1": 0.91, "0": 0.83}, "formation_energy_with_fermi_level_in_mid_gap_eV": 0.83, "growth_for_these_energies": {"favours_the_defect": "most", "chemical_potentials_from_elements_at_0_K_eV": {"S": -0.6}, "in_equilibrium_with": ["the phases into which the crystal would decompose, in its place", "elemental Ge", "solid GeSe₂ from the Materials Project"]}}, "structure": {"cell": {"a": 11.241, "b": 5.733, "c": 5.728}, "sites": [["Ge", "2a", 0, 0.2075, 0], ["Ge", "2a", 0, 0.7789, 0.5245], ["Ge", "4b", 0.2488, 0.7232, 0.0049], ["Se", "2a", 0, 0.2253, 0.4562], ["Se", "4b", 0.2499, 0.2704, 0.9542], ["S", "2a", 0, 0.7882, 0.9498]], "relaxed_in": "r²SCAN", "starting_structure": "a calculated one from the Alexandria database"}, "ground_state": {"method": "r²SCAN", "program": "our DFT code", "energy_above_hull_meV_per_atom": 94, "magnetic_order": "none"}, "notes_on_the_results": {"notes": ["By its imaginary polar vibration the perfect crystal would distort at 0 K, and these numbers are for the undistorted form.", "Charges from +2 to 0 were calculated, in a supercell of 64 atoms whose images lie 11.5 Å apart. There, at one mean-value k-point, away from Γ, VASP relaxed seven defect structures with PBEsol, and then, with r²SCAN, the best at each charge that the defect held. A relaxation stops, often at its first step in the second functional, once it is predicted to gain under 4 meV more in the first or 8 meV in the second, and that gain is counted. One that runs out of steps may have up to 50 meV left. The size correction (after Kumagai and Oba) uses a static permittivity taken as 32 to 196 by axis. In our DFT code's perturbation theory with r²SCAN a polar vibration is imaginary, at 80i cm⁻¹, so the crystal has no static permittivity of its own, and that vibration is taken as real and very soft.", "Aligned by the mean electrostatic potential, HSE06's valence-band top lies 0.10 eV below r²SCAN's, and its conduction-band bottom 0.11 eV above r²SCAN's, whose gap is 0.96 eV with the supercell's settings. Unless it is said below, a deep level stays put while those edges move, so its depth changes by that edge's shift.", "The defect is neutral at every Fermi level, with no level in the gap. No positive state was found to be stable in the gap (though the crossing (+1/0) lies only 0.08 eV inside the valence band).", "At a charge of 0, its 4 nearest Ge (at first 2.42 to 2.84 Å away) move by up to 0.1 Å outwards and 0.9 Å inwards.", "At a charge of +2 it or the atoms near it can rearrange, but the best such structure that was found misses being stable by 0.09 eV where it comes nearest: its 4 nearest Ge (at first 2.42 to 2.84 Å away) move by 0.1 to 0.6 Å outwards.", "These energies put the crystal 94 meV per atom above its competing phases of other formulas, so it is taken as level with them, which narrows the chemical potentials' range or fixes them.", "No run was made at a negative charge, since the search stops where PBEsol shows no level of the defect's own for more electrons, so such a state isn't ruled out. Not every starting structure settled in the search for a distortion that traps an electron at a charge of +2, so a lower state at a charge of +1 may have been missed.", "The charge +1 would be stable if its energy weren't taken to move with the valence-band top from r²SCAN to HSE06. In our runs HSE06 gave about two thirds of such defects a positive charge, so any level near that band may be wrong, and +1 may be stable.", "No growth is in equilibrium with so unstable a crystal. Its own atoms' chemical potentials are on average 0.09 eV higher than those that are used, and one element's may be several times that, which would shift the formation energies, but not the levels.", "At a charge of +1, where it isn't stable, the last carriers may be the band's own, which only so small a cell holds near the defect.", "The remaining notes are on the crystal's structure and ground state.", "At its size, the gap in r²SCAN is typically 20 to 40% too narrow, by our tests, and can be under half the real one."]}, "run_times": {"this_property": ["Our DFT code, r²SCAN single point, 2 runs (16 atoms): 21 s (24 k-points) and 39 s (100 k-points) on 4 vCPUs (AMD EPYC).", "Our DFT code, HSE06 single point with band energies (16 atoms, 75 k-points, bands at 5 k-points): 5.9 min on 16 vCPUs (AMD EPYC).", "Our DFT code, r²SCAN single point with band energies (16 atoms, 75 k-points, bands at 4 k-points): 19 s on 4 vCPUs (AMD EPYC).", "Our DFT code, r²SCAN DFPT Γ-point phonons, permittivity and Born charges with their ground state (16 atoms, 64 k-points, 512-point k-mesh for the density and further k-points of its own for the field's response): 12 min on 16 vCPUs (AMD EPYC).", "pydefect, finite-size charge corrections, 6 runs: 2 to 3 s each on 4 vCPUs (AMD EPYC), summing to 13 s.", "Its runs, timed or not, include those on the perfect crystal, and any on an element, but not those behind its hull of competing phases."]}}